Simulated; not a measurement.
{"formula": "Mn2Al3Si3O11(OH)3", "space_group": "P2_1/m", "property": "the elastic constants, and the bulk, shear and Young's moduli, in HSE06+D3", "method": {"name": "small strains in HSE06, starting from the crystal as relaxed in HSE06+D3", "program": "dft", "run_in": "HSE06+D3", "as_run": ["The DFT code strained the relaxed crystal in HSE06+D3. Its stresses aren't corrected for its coarse k-mesh, since we make no such correction for a magnetic insulator."], "by_quantity": ["bulk modulus, elastic constant C₁₁, elastic constant C₁₂, elastic constant C₁₃, elastic constant C₃₃, elastic constant C₄₄, elastic constant C₆₆, isotropic Poisson's ratio, isotropic shear modulus, isotropic Young's modulus: HSE06+D3; near a switch in D3"], "in_general": "The crystal is relaxed in HSE06, with D3 dispersion if its ground state is in HSE06+D3 or has layers, chains or molecules, and strained slightly along each independent direction, in its magnetic order. Each cell's atoms are relaxed on a coarse k-mesh, and r²SCAN's change of stress on a fine one corrects for that, except in magnetic, correlated or nearly gapless insulators. The moduli are Hill's means at 0 K. The DFT code relaxes the crystal and each strained cell's atoms, and gives the stresses. Our own scripts combine them and fit the constants.", "caveats": ["This is ideal sursassite. The mineral also holds some Ca, Mg and Fe."]}, "notes": ["The DFT code strained the relaxed crystal in HSE06+D3. Its stresses aren't corrected for its coarse k-mesh, since we make no such correction for a magnetic insulator."], "caution": "Some of these results are doubtful; see the notes after them.", "structure": {"cell": {"a": 8.575, "b": 5.71, "c": 9.599, "beta": 109.08}, "sites": [["Mn", "2e", 0.2457, 0.25, 0.3288], ["Mn", "2e", 0.336, 0.25, 0.6871], ["Al", "2a", 0, 0, 0], ["Al", "2b", 0.5, 0, 0], ["Al", "2c", 0, 0, 0.5], ["H", "2e", 0.0555, 0.25, 0.7342], ["H", "2e", 0.2095, 0.25, 0.9694], ["H", "2e", 0.4464, 0.25, 0.1769], ["Si", "2e", 0.6559, 0.25, 0.488], ["Si", "2e", 0.7078, 0.25, 0.8064], ["Si", "2e", 0.8063, 0.25, 0.1942], ["O", "2e", 0.0589, 0.25, 0.6319], ["O", "2e", 0.0892, 0.25, 0.9234], ["O", "2e", 0.4109, 0.25, 0.0673], ["O", "2e", 0.4928, 0.25, 0.3499], ["O", "2e", 0.5727, 0.25, 0.8943], ["O", "2e", 0.5892, 0.25, 0.6322], ["O", "2e", 0.9109, 0.25, 0.0807], ["O", "2e", 0.9509, 0.25, 0.36], ["O", "4f", 0.184, 0.5153, 0.1694], ["O", "4f", 0.2285, 0.5131, 0.5002], ["O", "4f", 0.3096, 0.5214, 0.8314]], "relaxed_in": "HSE06+D3", "starting_structure": "a measured one from the Crystallography Open Database"}, "values": {"bulk_modulus_in_HSE06+D3_in_GPa": "151 (near a switch in D3)", "shear_modulus_in_HSE06+D3_in_GPa": "88 (near a switch in D3)", "Young's_modulus_in_HSE06+D3_in_GPa": "221 (near a switch in D3)"}, "notes_on_the_results": {"notes": ["Elastic constants in GPa (atoms relaxed under strains of about 1%, x along a and y in the plane of a and b): C₁₁ = 244, C₁₂ = 98.1, C₁₃ = 89.1, C₂₂ = 311, C₂₃ = 73.5, C₃₃ = 298, C₄₄ = 72.2, C₅₅ = 87.6, C₆₆ = 95.4, C₁₅ = 23.3, C₂₅ = 15.6, C₃₅ = −2.6, C₄₆ = 16.1.", "A polycrystal, by Hill's mean: bulk modulus 151 GPa, shear modulus 88.1 GPa, Young's modulus 221 GPa, Poisson's ratio 0.26."], "on_the_method": {"caveats": ["D3's coefficients change steeply with this crystal's size, which may have given it a false cell, energy, modulus or magnetic order."]}}, "run_times": {"this_calculation": ["HSE06+D3 relaxation in a fixed cell for the elastic constants, 9 runs (50 atoms, 12 k-points, spin-polarised): from 2.1 min (4 steps) to 4.5 min (6 steps) on 16 vCPUs (Intel Xeon), summing to 27 min."]}}